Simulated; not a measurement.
{"formula": "Cs3Pb2Br7", "space_group": "I4/mmm", "property": "band gap", "method": {"name": "HSE06, without phonons or spin–orbit coupling, but for the values that name the coupling", "program": "dft", "known_error": "In our tests on ten halides of Tl or Pb, HSE06 without spin–orbit coupling missed the measured gap by 0.3 eV on average, either way."}, "notes": ["The change that spin–orbit coupling makes to the gap is from HSE06 made self-consistent with it.", "If this is a halide perovskite, its gap with the coupling is far too narrow: in our tests by 0.5 eV with germanium, and in static cubic cells by 1.1 to 2.1 with tin and 1.5 with lead.", "Coordinates of k are in the reciprocal axes of the conventional cell."], "values": {"band_gap_eV": 2.59, "gap_type": "direct", "valence_top_at": "zone-boundary point k = (0.5, 0.5, 0)", "conduction_bottom_at": "zone-boundary point k = (0.5, 0.5, 0)", "least_direct_gap_eV": 2.59, "band_gap_with_spin_orbit_eV": 1.59, "least_direct_gap_with_spin_orbit_eV": 1.59}, "structure": {"cell": {"a": 5.862, "c": 29.449}, "sites": [["Cs", "2a", 0, 0, 0], ["Cs", "4e", 0, 0, 0.1788], ["Pb", "4e", 0, 0, 0.3983], ["Br", "2b", 0, 0, 0.5], ["Br", "4e", 0, 0, 0.2985], ["Br", "8g", 0, 0.5, 0.0954]], "relaxed_in": "r²SCAN+rVV10", "starting_structure": "a calculated one from the Alexandria database"}, "ground_state": {"method": "r²SCAN+rVV10", "program": "dft", "energy_above_hull_meV_per_atom": 31, "band_gap_eV": 2.31, "band_gap_with_spin_orbit_eV": 1.34, "magnetic_order": "none"}, "run_times": {"this_property": ["HSE06 single point with band energies, 2 runs (12 atoms): 6 s (9 k-points, bands at 1 k-point) and 9 s (25 k-points, bands at 2 k-points) on 16 vCPUs (AMD EPYC).", "HSE06+SOC single point with band energies (12 atoms, 9 k-points, bands at 1 k-point): 36 s on 16 vCPUs (Intel Xeon).", "Together these used 14 vCPU-minutes."]}}